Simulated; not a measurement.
{"formula": "Ce3Pd3Bi4", "space_group": "I-43d", "property": "a calculation that gave no result", "of": "relaxed structure and ground state", "method": {"name": "HSEsol", "program": "The DFT code and perhaps", "in_general": "The crystal is relaxed with density functional theory in a plane-wave PAW code, using HSEsol, a hybrid of PBEsol with a quarter of exact exchange at short range, with spin. DFT starts from a learned potential's guess (PET-MAD or PET-OMat) where that lies near the starting structure, and from the starting structure too where the guess goes far. A few collinear magnetic orders are tried wherever a moment survives, and the relaxation keeps the starting symmetry unless such an order lowers it. All this is at 0 K, for perfectly ordered crystals, without zero-point energy, spin–orbit coupling, a Hubbard U or long-range dispersion forces. Here r²SCAN relaxes each crystal first and searches its magnetic orders. HSEsol then relaxes it again on a coarser k-mesh, and its energy is corrected to the usual mesh by the change that r²SCAN shows between the two. In HSE06, where we tested it, that leaves an error of about 2 meV per atom in an insulator, and up to 20 in a metal. Where both functionals give a crystal no moments and a gap of over 0.15 eV, and r²SCAN shows that the coarser mesh displaces its structure, that is corrected in the same way."}, "notes": ["Its times may leave out other runs that it had begun."], "structure": {"relaxed_in": null, "starting_structure": "a calculated one from the Materials Project", "before_relaxation": {"space_group": "I-43d", "cell": {"a": 10.017}, "sites": [["Ce", "12a", 0.375, 0, 0.25], ["Pd", "12b", 0.875, 0, 0.25], ["Bi", "16c", 0.0849, 0.0849, 0.0849]]}}, "notes_on_the_results": {"notes": ["It was stopped before it finished."]}, "run_times": {"this_calculation": ["r²SCAN single point, 3 runs (20 atoms): from 68 s (4×4×4 k-mesh, light settings) to 2.6 min (4×4×4 k-mesh, spin-polarised, light settings) on 4 vCPUs (AMD EPYC), summing to 6.0 min.", "r²SCAN single point, 10 runs (spin-polarised): from 1.9 min (20 atoms, 4×4×4 k-mesh, light settings) to 24 min (40 atoms, 32 k-points, light settings) on 16 vCPUs, summing to 68 min.", "r²SCAN single point, 3 runs (spin-polarised): from 20 min (20 atoms, 6×6×6 k-mesh) to 2.4 h (40 atoms, 108 k-points) on 32 vCPUs, summing to 3.2 h.", "r²SCAN relaxation, 2 runs (20 atoms, spin-polarised): 3.8 min (5×5×5 k-mesh, 6 steps) and 41 min (6×6×6 k-mesh, 2 steps) on 16 vCPUs.", "r²SCAN relaxation, 3 runs (spin-polarised): from 27 min (20 atoms, 5×5×5 k-mesh, 5 steps) to 6.6 h (40 atoms, 48 k-points, 5 steps) on 32 vCPUs, summing to 7.5 h.", "r²SCAN relaxation, with its SCF unconverged, 3 runs (spin-polarised): from 10 min (20 atoms, 5×5×5 k-mesh) to 42 min (40 atoms, 48 k-points) on 16 vCPUs (AMD EPYC), summing to 72 min.", "r²SCAN single point, with its SCF unconverged (20 atoms, 6×6×6 k-mesh, spin-polarised): 22 min on 16 vCPUs (AMD EPYC).", "r²SCAN single point, with its SCF unconverged (40 atoms, 108 k-points, spin-polarised): 4.0 h on 32 vCPUs (Intel Xeon).", "r²SCAN single point, out of memory (40 atoms, 108 k-points, spin-polarised): 4 s on 32 vCPUs (Intel Xeon).", "HSEsol single point, 4 runs (20 atoms, 2×2×2 k-mesh, spin-polarised): 8.6 min to 3.2 h each on 16 vCPUs, summing to 5.3 h.", "PBEsol+U single point, with its SCF unconverged, 2 runs (20 atoms, 4 k-points, spin-polarised): 12 min each on 4 vCPUs (AMD EPYC).", "PBEsol+U single point, 8 runs (20 atoms, spin-polarised): from 45 s (2×2×2 k-mesh) to 12 min (4 k-points) on 4 vCPUs (AMD EPYC), summing to 47 min.", "PBEsol+U search for the lowest filling of the orbitals, 2 runs (20 atoms, spin-polarised, light settings): 1.8 min (4 k-points) and 2.5 min (2×2×2 k-mesh) on 4 vCPUs (AMD EPYC).", "HSEsol relaxation, unfinished (20 atoms, 2×2×2 k-mesh, spin-polarised): 5.0 h on 16 vCPUs (Intel Xeon).", "Together these used 697 vCPU-hours."]}}